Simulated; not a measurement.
{"formula": "AlVO4", "space_group": "I-4", "property": "point defect", "of": {"defect": "interstitial H"}, "method": {"name": "r²SCAN supercell at one k-point, searched from several starting structures in PBEsol, corrected for its size, and set against HSE06's band edges", "program": "VASP 6.6.1, with our DFT code for the band edges and the permittivity, and pydefect 0.10.1 for the correction"}, "notes": ["Charges from +1 to −1 were calculated, in a supercell of 48 atoms whose images lie 11.1 Å apart. There, at one mean-value k-point, away from Γ, VASP relaxed ten defect structures with PBEsol, and then, with r²SCAN, the best at each charge that the defect held. A relaxation stops, often at its first step in the second functional, once it is predicted to gain under 4 meV more in the first or 8 meV in the second, and that gain is counted. One that runs out of steps may have up to 50 meV left. The size correction (after Kumagai and Oba) uses a static permittivity of 4.4 to 4.5 by axis.", "Only its likeliest places were calculated, so a lower one may have been missed. Only the nearest neighbours are listed, so longer bonds may be left out.", "The remaining notes are on the crystal's structure and ground state.", "In our tests on thirteen oxides of pentavalent V, the gap in r²SCAN was from 13% narrower than the measured one to 30% wider, and more often wider."], "caution": "Some of these results are doubtful; see the notes after them.", "structure": {"cell": {"a": 5.547, "c": 7.937}, "sites": [["Al", "2a", 0, 0, 0], ["V", "2c", 0, 0.5, 0.25], ["O", "8g", 0.0438, 0.2536, 0.1267]], "relaxed_in": "r²SCAN", "starting_structure": "a calculated one from the Open Quantum Materials Database"}, "values": {"stable_charges": null, "transition_levels": null, "formation_energy_with_fermi_level_at_valence_band_top_eV": null, "formation_energy_with_fermi_level_in_mid_gap_eV": null}, "ground_state": {"method": "r²SCAN", "program": "our DFT code", "energy_above_hull_meV_per_atom": 40, "magnetic_order": "none"}, "notes_on_the_results": {"notes": ["The band edges are HSE06's, by our DFT code, 5.0 eV apart. Aligned by the mean electrostatic potential, HSE06's valence-band top lies 0.74 eV below r²SCAN's, and its conduction-band bottom 0.50 eV above r²SCAN's, whose gap is 3.78 eV with the supercell's settings. Unless it is said below, a deep level stays put while those edges move, so its depth changes by that edge's shift.", "The defect's levels aren't settled, since at a charge of 0 the whole cell rearranged. Started from the same rearrangement, the perfect supercell gains nothing that matters in PBEsol, so the rearrangement is the defect's own, and reaches too far for this cell.", "The study goes on without counting those runs of the defect, so none of the numbers below is settled. As the Fermi level rises through the gap, the defect's charge goes from +1 to 0. (+1/0) lies 2.18 eV above the valence-band top and 2.84 eV below the conduction-band bottom: its electron traps itself on a single V (one with 4 O neighbours). That comes from the closed shell's own orbital, counted from the band edge, which avoids the self-interaction that spreads such a carrier. This level moves with that edge, so HSE06's shift is no part of its depth. A missing state could only deepen the donor level.", "At a charge of +1, it has 1 O at 0.99 Å. At a charge of 0 the defect has the trapped electron. 80% of its orbital is on one V, with 11% on one O nearby. The V's 4 bonds to O, of 1.67 to 1.90 Å, lengthen by between 0.04 and 0.09 Å.", "Formation energy, not settled: 0.57 eV with the Fermi level in mid-gap (−1.61 eV at the valence-band top and 0.57 eV at the conduction-band bottom), under the conditions of growth that favour the defect most, with a chemical potential, counted from the element at 0 K, of −1.03 eV for H, in equilibrium with solid Al₂O₃ from the Materials Project, solid V₂O₅ from our own calculations, solid V₆O₁₃ from the Materials Project and solid Al₂VO₄(OH)₃ (structure by analogy). Steam and other gaseous compounds are counted only as solids at 0 K, so in a crystal that hydrogen reduces easily the true energy is higher. Where the energy is below zero, the defect would form until it had moved the Fermi level. These energies put the crystal 6 meV per atom above its competing phases of other formulas, which is within the functional's error, so it is taken as level with them, which narrows the chemical potentials' range or fixes them. From H₂ gas at 1000 K and 1 bar, whatever else that would form, H⁺ costs −1.93 eV with the Fermi level at the valence-band top.", "At a charge of 0 the defect can capture a hole from the valence-band top, which frees 2.18 eV. Its luminescence isn't settled, since its levels aren't, so these numbers are only for information. The atoms then move, by 3.8 amu^½ Å in mass-weighted distance, and give 0.94 eV to phonons, so the emission peaks at 1.24 eV. Of that relaxation, 0.38 eV is the correction for the cell's size, mostly for the ions' polarisation beyond it. The motion and its forces are only those within the cell. By the forces that set off that motion, the phonons' mean energy is 102 meV, and so the Huang–Rhys factor is 9.2. That makes the band 0.73 eV wide at half its height in the cold, and 0.74 eV at 300 K. The two states' parabolas cross 0.41 eV up, which is the classical barrier to capture without light. Any error in HSE06's gap passes into these energies.", "At a charge of 0 and −1 at least one starting structure didn't settle, or rearranged the whole cell, and is left out.", "These further numbers aren't settled. Another state at a charge of 0 isn't counted, since the whole cell rearranged. If it is counted, then by r²SCAN's own states, at +1, 0 and −1, without the trapped one, (+1/0) lies 1.92 eV below the conduction-band bottom.", "The remaining notes are on the crystal's structure and ground state.", "The crystal's relaxation moved far from the starting structure.", "The crystal lies 40 meV per atom above another structure of this formula, one from the Materials Project in space group P-1."], "on_the_method": {"known_error": "This sort of defect wasn't checked systematically, but donors' levels deeper than 0.1 eV were 0.4 eV from measured ones on average, and anion vacancies' 0.6 eV; formation energies were 0.5 eV off for Schottky and Frenkel pairs, nearly all in halides, and a like calculation of neutral oxygen vacancies was 0.8 eV off."}}, "run_times": {"this_property": ["Our DFT code, r²SCAN single point (6 atoms, 4×4×4 k-mesh): 5 s on 4 vCPUs (AMD EPYC).", "Our DFT code, HSE06 single point with band energies (6 atoms, 4×4×4 k-mesh, bands at 1 k-point): 13 s on 16 vCPUs (AMD EPYC).", "Our DFT code, r²SCAN single point with band energies (6 atoms, 6×6×6 k-mesh, bands at 4 k-points): 6 s on 4 vCPUs (AMD EPYC).", "Our DFT code, r²SCAN DFPT Γ-point phonons, permittivity and Born charges with their ground state (6 atoms, 4×4×4 k-mesh, further k-points of its own for the field's response): 20 s on 4 vCPUs (AMD EPYC).", "pydefect, finite-size charge corrections, 17 runs: 2 to 3 s each on 4 vCPUs (AMD EPYC), summing to 41 s.", "Its runs, timed or not, include those on the perfect crystal, and any on an element, but not those behind its hull of competing phases."]}}